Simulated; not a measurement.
{"material": "β-Ga₂O₃/β-Al₀.₂₅Ga₁.₇₅O₃ on β-AlGaO₃(−201)", "family": "junctions of β-Ga₂O₃'s alloys", "design": {"substrate": "beta-AlGaO3", "face": "-201", "first": "beta-Ga2O3", "second": "beta-Al0.25Ga1.75O3"}, "junction": "β-Ga₂O₃/β-Al₀.₂₅Ga₁.₇₅O₃ on β-AlGaO₃(−201)", "structure": "β-gallia", "substrate": "β-AlGaO₃", "face": "(−201)", "method": {"program": "dft", "version": "0.2.0 for most permittivities and relaxations of superlattices", "settings": "PAW at 520 eV. Each layer is relaxed in r²SCAN as a strained bulk crystal. Its band edges are those of a dielectric-dependent hybrid, which is PBE0 with its share of exact exchange set once to the inverse of the layer's electronic permittivity in r²SCAN. r²SCAN adds the shifts from a finer k-mesh and from spin–orbit coupling. The potentials at the atoms of an r²SCAN superlattice line up the two layers, whose middles are held while the interfaces relax, and the barriers are the mean of its two interfaces'."}, "check_against_measurements": {"summary": "The barrier for electrons was compared with 10 measured junctions of β-(Al,Ga)₂O₃ on β-Ga₂O₃ (Bhuiyan et al., 2020, 2021 and 2023; Wakabayashi et al., 2018), each a valence offset from photoemission plus measured gaps, with up to 52% Al, which was rounded to eighths. Its mean error was 0.07 eV in a value and 0.12 eV in a change between two junctions, but nine of the ten come from one laboratory and are uncertain by 0.15 to 0.2 eV, and four are on (100), which isn't offered here since its calculated value depends by up to 0.2 eV on where the alloy's cell is cut. The barrier for holes, on which the type of alignment rests, failed its check, and the face's effect, alloys with In or more Al, other substrates and the gaps are unchecked.", "properties": {"barrier for electrons": {"bar": "met", "least_change_taken_as_resolved": "0.2 eV"}}, "failed": {"barrier for holes": "an error in a change of 0.133 eV, against a bar of 0.06 and 0.125 for predicting no change"}}, "warnings": "An alloy is one small ordered cell, the interfaces are undoped, and the atoms don't vibrate. Whether a layer could be grown, or would relax its strain, separate or take another structure, is untested.", "definitions": "The barrier for electrons is the second layer's conduction edge less the first's, and that for holes is the first's valence edge less the second's. Of the four methods, the last is the result, and the only one that the check against measurements speaks of. The substrate only sets the lattice in the plane. Strain is positive under tension, against a lattice that in an alloy is interpolated linearly between calculated ones.", "barriers_from_the_first_layer_into_the_second_eV": {"r²SCAN": {"electrons": 0.159, "holes": -0.017}, "HSE06": {"electrons": 0.148, "holes": -0.011}, "dielectric-dependent hybrid": {"electrons": 0.176, "holes": 0.038}, "that hybrid with spin–orbit coupling": {"electrons": 0.176, "holes": 0.038}}, "calculated_alignment": "between straddling and staggered, as one barrier is under 0.1 eV", "layers": [{"material": "β-Ga₂O₃", "is_an_ordered_model_of_an_alloy": false, "strains_along_the_cell_vectors_in_the_plane_percent": [-1.86, -2.14], "principal_strains_in_the_plane_percent": [-2.14, -1.86], "strain_along_the_growth_percent": 1.57, "mean_bonds_A": {"Ga–O": 1.98, "Ga–O in tetrahedra": 1.834}, "electronic_permittivity_r2scan": 3.74, "share_of_exact_exchange": 0.267, "orbitals_of_the_edges_r2scan": {"valence": {"O 2p": 0.987, "Ga 3d": 0.008}, "conduction": {"O 2s": 0.323, "O 2p": 0.009, "Ga 4s": 0.649, "Ga 4p": 0.018}}, "gap_eV": {"r²SCAN": 3.173, "HSE06": 4.336, "dielectric-dependent hybrid": 5.244, "that hybrid with spin–orbit coupling": 5.244}, "structure_before_relaxing_A": {"symbols": ["O", "O", "O", "O", "O", "O", "O", "O", "O", "O", "O", "O", "Ga", "Ga", "Ga", "Ga", "Ga", "Ga", "Ga", "Ga"], "cell": [[14.462054, 0.0, 0.0], [0.0, 2.974, 0.0], [3.468443, 0.0, 4.747957]], "positions": [[3.254588, 0.0, 1.030307], [10.485615, 1.487, 1.030307], [12.838873, 0.0, 1.044551], [5.607846, 1.487, 1.044551], [8.092316, 0.0, 1.258209], [15.323344, 1.487, 1.258209], [9.838181, 0.0, 3.489748], [2.607154, 1.487, 3.489748], [5.091625, 0.0, 3.703406], [12.322652, 1.487, 3.703406], [14.67591, 0.0, 3.71765], [7.444883, 1.487, 3.71765], [4.937909, 0.0, 0.028488], [12.168936, 1.487, 0.028488], [12.992589, 0.0, 4.719469], [5.761561, 1.487, 4.719469], [14.49582, 0.0, 1.827963], [7.264793, 1.487, 1.827963], [3.434678, 0.0, 2.919994], [10.665705, 1.487, 2.919994]]}, "structure_after_relaxing_A": {"symbols": ["O", "O", "O", "O", "O", "O", "O", "O", "O", "O", "O", "O", "Ga", "Ga", "Ga", "Ga", "Ga", "Ga", "Ga", "Ga"], "cell": [[14.462054, 0.0, 0.0], [0.0, 2.974, 0.0], [3.372499, 0.0, 4.764345]], "positions": [[3.223642, -0.0, 1.024699], [10.45467, 1.487, 1.024699], [12.805206, -0.0, 1.069778], [5.574179, 1.487, 1.069778], [8.061785, -0.0, 1.262437], [15.292812, 1.487, 1.262437], [9.772768, -0.0, 3.501909], [2.541741, 1.487, 3.501909], [5.029347, -0.0, 3.694567], [12.260374, 1.487, 3.694567], [14.610911, 0.0, 3.739646], [7.379884, 1.487, 3.739646], [4.958981, -0.0, 0.008837], [12.190009, 1.487, 0.008837], [12.875572, -0.0, 4.755509], [5.644545, 1.487, 4.755509], [14.438031, -0.0, 1.887789], [7.207004, 1.487, 1.887789], [3.396522, -0.0, 2.876556], [10.627549, 1.487, 2.876556]]}}, {"material": "β-Al₀.₂₅Ga₁.₇₅O₃", "is_an_ordered_model_of_an_alloy": true, "strains_along_the_cell_vectors_in_the_plane_percent": [-1.4, -1.62], "principal_strains_in_the_plane_percent": [-1.62, -1.4], "strain_along_the_growth_percent": 1.12, "mean_bonds_A": {"Al–O": 1.929, "Ga–O": 1.981, "Ga–O in tetrahedra": 1.836}, "electronic_permittivity_r2scan": 3.64, "share_of_exact_exchange": 0.274, "orbitals_of_the_edges_r2scan": {"valence": {"O 2p": 0.986, "Ga 3d": 0.007}, "conduction": {"O 2s": 0.317, "O 2p": 0.027, "Al 3s": 0.038, "Ga 4s": 0.6, "Ga 4p": 0.017}}, "gap_eV": {"r²SCAN": 3.315, "HSE06": 4.473, "dielectric-dependent hybrid": 5.458, "that hybrid with spin–orbit coupling": 5.458}, "structure_before_relaxing_A": {"symbols": ["O", "O", "O", "O", "O", "O", "O", "O", "O", "O", "O", "O", "Al", "Ga", "Ga", "Ga", "Ga", "Ga", "Ga", "Ga"], "cell": [[14.462054, 0.0, 0.0], [0.0, 2.974, 0.0], [3.443781, 0.0, 4.714193]], "positions": [[3.249236, 0.0, 1.02298], [10.480263, 1.487, 1.02298], [12.833447, 0.0, 1.037122], [5.60242, 1.487, 1.037122], [8.085781, 0.0, 1.249261], [15.316808, 1.487, 1.249261], [9.820054, 0.0, 3.464932], [2.589027, 1.487, 3.464932], [5.072388, 0.0, 3.67707], [12.303415, 1.487, 3.67707], [14.656599, 0.0, 3.691213], [7.425572, 1.487, 3.691213], [4.937761, 0.0, 0.028285], [12.168788, 1.487, 0.028285], [12.968074, 0.0, 4.685908], [5.737047, 1.487, 4.685908], [14.486325, 0.0, 1.814964], [7.255298, 1.487, 1.814964], [3.41951, 0.0, 2.899229], [10.650537, 1.487, 2.899229]]}, "structure_after_relaxing_A": {"symbols": ["O", "O", "O", "O", "O", "O", "O", "O", "O", "O", "O", "O", "Al", "Ga", "Ga", "Ga", "Ga", "Ga", "Ga", "Ga"], "cell": [[14.462054, 0.0, 0.0], [0.0, 2.974, 0.0], [3.37711, 0.0, 4.723519]], "positions": [[3.28881, 0.0, 0.995449], [10.446986, 1.487, 1.035513], [12.820865, 0.0, 1.056658], [5.562682, 1.487, 0.986998], [8.043434, 0.0, 1.265865], [15.323739, 1.487, 1.241931], [9.722222, -0.0, 3.519414], [2.556039, 1.487, 3.468266], [5.066186, 0.0, 3.640437], [12.235132, 1.487, 3.67119], [14.607373, -0.0, 3.709754], [7.420367, 1.487, 3.721032], [4.945299, -0.0, 0.003105], [12.183218, 1.487, 0.016722], [12.862516, -0.0, 4.725378], [5.686552, 1.487, 4.706644], [14.456704, -0.0, 1.859119], [7.166829, 1.487, 1.86678], [3.417263, 0.0, 2.851262], [10.579429, 1.487, 2.893679]]}}], "superlattice": {"thicknesses_A": {"β-Al₀.₂₅Ga₁.₇₅O₃": 14.2, "β-Ga₂O₃": 14.3}, "atoms_held": [1, 4, 7, 10, 13, 16, 19, 22, 25, 28, 31, 34, 37, 40, 43, 46, 49, 52, 55, 58, 61, 64, 67, 70, 73, 76, 79, 82, 85, 88, 91, 94, 97, 100, 103, 106, 109, 112, 115, 118], "structure_before_relaxing_A": {"symbols": ["O", "O", "O", "O", "O", "O", "O", "O", "O", "O", "O", "O", "O", "O", "O", "O", "O", "O", "O", "O", "O", "O", "O", "O", "O", "O", "O", "O", "O", "O", "O", "O", "O", "O", "O", "O", "Al", "Al", "Al", "Ga", "Ga", "Ga", "Ga", "Ga", "Ga", "Ga", "Ga", "Ga", "Ga", "Ga", "Ga", "Ga", "Ga", "Ga", "Ga", "Ga", "Ga", "Ga", "Ga", "Ga", "O", "O", "O", "O", "O", "O", "O", "O", "O", "O", "O", "O", "O", "O", "O", "O", "O", "O", "O", "O", "O", "O", "O", "O", "O", "O", "O", "O", "O", "O", "O", "O", "O", "O", "O", "O", "Ga", "Ga", "Ga", "Ga", "Ga", "Ga", "Ga", "Ga", "Ga", "Ga", "Ga", "Ga", "Ga", "Ga", "Ga", "Ga", "Ga", "Ga", "Ga", "Ga", "Ga", "Ga", "Ga", "Ga"], "cell": [[14.462054, 0.0, 0.0], [0.0, 2.974, 0.0], [5.786773, 0.0, 28.463592]], "positions": [[3.28881, 0.0, 0.995449], [6.66592, 0.0, 5.718968], [10.04303, 0.0, 10.442487], [10.446986, 1.487, 1.035513], [13.824096, 1.487, 5.759032], [2.739152, 1.487, 10.482551], [12.820865, 0.0, 1.056658], [1.735921, 0.0, 5.780177], [5.113031, 0.0, 10.503696], [5.562682, 1.487, 0.986998], [8.939792, 1.487, 5.710517], [12.316902, 1.487, 10.434036], [8.043434, 0.0, 1.265865], [11.420544, 0.0, 5.989384], [14.797654, 0.0, 10.712903], [0.861685, 1.487, 1.241931], [4.238795, 1.487, 5.96545], [7.615905, 1.487, 10.688969], [9.722222, 0.0, 3.519414], [13.099332, 0.0, 8.242933], [16.476442, 0.0, 12.966452], [2.556039, 1.487, 3.468266], [5.933149, 1.487, 8.191785], [9.310259, 1.487, 12.915304], [5.066186, 0.0, 3.640437], [8.443296, 0.0, 8.363956], [11.820406, 0.0, 13.087475], [12.235132, 1.487, 3.67119], [15.612242, 1.487, 8.394709], [4.527298, 1.487, 13.118228], [14.607373, 0.0, 3.709754], [3.522429, 0.0, 8.433273], [6.899539, 0.0, 13.156792], [7.420367, 1.487, 3.721032], [10.797477, 1.487, 8.444551], [14.174587, 1.487, 13.16807], [4.945299, 0.0, 0.003105], [8.322409, 0.0, 4.726624], [11.699519, 0.0, 9.450143], [12.183218, 1.487, 0.016722], [1.098274, 1.487, 4.740241], [4.475384, 1.487, 9.46376], [12.862516, 0.0, 4.725378], [16.239626, 0.0, 9.448897], [5.154682, 0.0, 14.172416], [5.686552, 1.487, 4.706644], [9.063662, 1.487, 9.430163], [12.440772, 1.487, 14.153682], [14.456704, 0.0, 1.859119], [3.37176, 0.0, 6.582638], [6.74887, 0.0, 11.306157], [7.166829, 1.487, 1.86678], [10.543939, 1.487, 6.590299], [13.921049, 1.487, 11.313818], [3.417263, 0.0, 2.851262], [6.794373, 0.0, 7.574781], [10.171483, 0.0, 12.2983], [10.579429, 1.487, 2.893679], [13.956539, 1.487, 7.617198], [2.871595, 1.487, 12.340717], [13.354972, 0.0, 15.195256], [16.727471, 0.0, 19.959601], [5.637916, 0.0, 24.723946], [6.123946, 1.487, 15.195256], [9.496445, 1.487, 19.959601], [12.868944, 1.487, 24.723946], [8.474482, 0.0, 15.240335], [11.846981, 0.0, 20.00468], [15.21948, 0.0, 24.769025], [15.705509, 1.487, 15.240335], [4.615954, 1.487, 20.00468], [7.988453, 1.487, 24.769025], [3.731061, 0.0, 15.432994], [7.10356, 0.0, 20.197339], [10.476059, 0.0, 24.961684], [10.962088, 1.487, 15.432994], [14.334587, 1.487, 20.197339], [17.707086, 1.487, 24.961684], [5.442044, 0.0, 17.672466], [8.814543, 0.0, 22.436811], [12.187042, 0.0, 27.201156], [12.673071, 1.487, 17.672466], [16.04557, 1.487, 22.436811], [19.418069, 1.487, 27.201156], [15.160677, 0.0, 17.865124], [18.533176, 0.0, 22.629469], [7.443621, 0.0, 27.393814], [7.92965, 1.487, 17.865124], [11.302149, 1.487, 22.629469], [14.674648, 1.487, 27.393814], [10.280187, 0.0, 17.910203], [13.652686, 0.0, 22.674548], [17.025185, 0.0, 27.438893], [17.511214, 1.487, 17.910203], [6.421659, 1.487, 22.674548], [9.794158, 1.487, 27.438893], [15.090311, 0.0, 14.179394], [4.000756, 0.0, 18.943739], [7.373255, 0.0, 23.708084], [7.859285, 1.487, 14.179394], [11.231784, 1.487, 18.943739], [14.604283, 1.487, 23.708084], [8.544848, 0.0, 18.926066], [11.917347, 0.0, 23.690411], [15.289846, 0.0, 28.454756], [15.775875, 1.487, 18.926066], [19.148374, 1.487, 23.690411], [8.058819, 1.487, 28.454756], [10.107307, 0.0, 16.058346], [13.479806, 0.0, 20.822691], [16.852305, 0.0, 25.587036], [17.338334, 1.487, 16.058346], [6.248779, 1.487, 20.822691], [9.621278, 1.487, 25.587036], [13.527852, 0.0, 17.047113], [16.900351, 0.0, 21.811458], [5.810796, 0.0, 26.575803], [6.296825, 1.487, 17.047113], [9.669324, 1.487, 21.811458], [13.041823, 1.487, 26.575803]]}, "structure_after_relaxing_A": {"symbols": ["O", "O", "O", "O", "O", "O", "O", "O", "O", "O", "O", "O", "O", "O", "O", "O", "O", "O", "O", "O", "O", "O", "O", "O", "O", "O", "O", "O", "O", "O", "O", "O", "O", "O", "O", "O", "Al", "Al", "Al", "Ga", "Ga", "Ga", "Ga", "Ga", "Ga", "Ga", "Ga", "Ga", "Ga", "Ga", "Ga", "Ga", "Ga", "Ga", "Ga", "Ga", "Ga", "Ga", "Ga", "Ga", "O", "O", "O", "O", "O", "O", "O", "O", "O", "O", "O", "O", "O", "O", "O", "O", "O", "O", "O", "O", "O", "O", "O", "O", "O", "O", "O", "O", "O", "O", "O", "O", "O", "O", "O", "O", "Ga", "Ga", "Ga", "Ga", "Ga", "Ga", "Ga", "Ga", "Ga", "Ga", "Ga", "Ga", "Ga", "Ga", "Ga", "Ga", "Ga", "Ga", "Ga", "Ga", "Ga", "Ga", "Ga", "Ga"], "cell": [[14.462054, 0.0, 0.0], [0.0, 2.974, 0.0], [5.786773, 0.0, 28.463592]], "positions": [[3.29546, 0.0, 0.982233], [6.66592, 0.0, 5.718968], [10.040969, -0.0, 10.442069], [10.444583, 1.487, 1.027232], [13.824096, 1.487, 5.759032], [2.744427, 1.487, 10.469937], [12.819387, 0.0, 1.050388], [1.735921, 0.0, 5.780177], [5.109813, -0.0, 10.507405], [5.574536, 1.487, 0.970992], [8.939792, 1.487, 5.710517], [12.313037, 1.487, 10.431127], [8.046099, 0.0, 1.256865], [11.420544, 0.0, 5.989384], [14.800451, 0.0, 10.715883], [0.865386, 1.487, 1.239989], [4.238795, 1.487, 5.96545], [7.612734, 1.487, 10.685696], [9.720561, 0.0, 3.51549], [13.099332, 0.0, 8.242933], [16.530995, 0.0, 12.941712], [2.557033, 1.487, 3.464706], [5.933149, 1.487, 8.191785], [9.303876, 1.487, 12.913863], [5.063392, 0.0, 3.635821], [8.443296, 0.0, 8.363956], [11.797123, -0.0, 13.105753], [12.231666, 1.487, 3.670054], [15.612242, 1.487, 8.394709], [4.559251, 1.487, 13.1171], [14.606472, 0.0, 3.707053], [3.522429, 0.0, 8.433273], [6.912651, 0.0, 13.157046], [7.4192, 1.487, 3.718004], [10.797477, 1.487, 8.444551], [14.128515, 1.487, 13.15931], [4.956857, 0.0, -0.009242], [8.322409, 0.0, 4.726624], [11.697063, 0.0, 9.446905], [12.18149, 1.487, 0.007138], [1.098274, 1.487, 4.740241], [4.477258, 1.487, 9.45721], [12.861727, 0.0, 4.721789], [16.239626, 0.0, 9.448897], [5.173819, 0.0, 14.175476], [5.68407, 1.487, 4.701856], [9.063662, 1.487, 9.430163], [12.406039, 1.487, 14.176749], [14.456578, 0.0, 1.852816], [3.37176, 0.0, 6.582638], [6.748691, -0.0, 11.308138], [7.173089, 1.487, 1.861741], [10.543939, 1.487, 6.590299], [13.916746, 1.487, 11.305406], [3.414554, 0.0, 2.840412], [6.794373, 0.0, 7.574781], [10.163987, -0.0, 12.297526], [10.577777, 1.487, 2.886059], [13.956539, 1.487, 7.617198], [2.917984, 1.487, 12.31819], [13.348447, -0.0, 15.208686], [16.727471, 0.0, 19.959601], [5.640248, 0.0, 24.724295], [6.127157, 1.487, 15.203993], [9.496445, 1.487, 19.959601], [12.863762, 1.487, 24.736915], [8.476543, -0.0, 15.246646], [11.846981, 0.0, 20.00468], [15.223058, 0.0, 24.764909], [15.694878, 1.487, 15.255557], [4.615954, 1.487, 20.00468], [7.992848, 1.487, 24.771888], [3.72968, -0.0, 15.442402], [7.10356, 0.0, 20.197339], [10.473501, 0.0, 24.958697], [10.958367, 1.487, 15.435043], [14.334587, 1.487, 20.197339], [17.710455, 1.487, 24.964811], [5.444164, -0.0, 17.677283], [8.814543, 0.0, 22.436811], [12.133873, -0.0, 27.227526], [12.672121, 1.487, 17.676459], [16.04557, 1.487, 22.436811], [19.424206, 1.487, 27.202469], [15.163236, -0.0, 17.869703], [18.533176, 0.0, 22.629469], [7.466049, 0.0, 27.376444], [7.9334, 1.487, 17.866468], [11.302149, 1.487, 22.629469], [14.643733, 1.487, 27.395077], [10.281181, -0.0, 17.913122], [13.652686, 0.0, 22.674548], [17.012458, -0.0, 27.438817], [17.512178, 1.487, 17.913283], [6.421659, 1.487, 22.674548], [9.839626, 1.487, 27.447534], [15.079222, -0.0, 14.191334], [4.000756, 0.0, 18.943739], [7.375757, -0.0, 23.711127], [7.861538, 1.487, 14.188964], [11.231784, 1.487, 18.943739], [14.602731, 1.487, 23.714027], [8.545709, -0.0, 18.930109], [11.917347, 0.0, 23.690411], [15.271717, -0.0, 28.45253], [15.778272, 1.487, 18.930745], [19.148374, 1.487, 23.690411], [8.093662, 1.487, 28.431828], [10.107929, -0.0, 16.064814], [13.479806, 0.0, 20.822691], [16.852634, 0.0, 25.585103], [17.332591, 1.487, 16.062905], [6.248779, 1.487, 20.822691], [9.626069, 1.487, 25.594995], [13.530189, -0.0, 17.058007], [16.900351, 0.0, 21.811458], [5.81787, 0.0, 26.576668], [6.298476, 1.487, 17.055348], [9.669324, 1.487, 21.811458], [12.996415, 1.487, 26.598762]]}}, "run_times": ["r²SCAN relaxation of a strained layer in the DFT code (20 atoms): 19 s on 16 vCPUs (AMD EPYC).", "r²SCAN bands and permittivity of a strained layer in the DFT code (20 atoms): 202 s on 16 vCPUs (AMD EPYC).", "r²SCAN, HSE06, dielectric-dependent hybrid and spin–orbit levels of a strained layer in the DFT code (20 atoms): 49 s on 16 vCPUs (AMD EPYC).", "r²SCAN relaxation of a strained layer in the DFT code (20 atoms): 49 s on 16 vCPUs (Intel Xeon).", "r²SCAN bands and permittivity of a strained layer in the DFT code (20 atoms): 52 s on 16 vCPUs (AMD EPYC).", "r²SCAN, HSE06, dielectric-dependent hybrid and spin–orbit levels of a strained layer in the DFT code (20 atoms): 69 s on 16 vCPUs (AMD EPYC).", "r²SCAN relaxation of the superlattice (120 atoms): 101 s on 16 vCPUs (Intel Xeon)."]}